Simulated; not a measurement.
{"formula": "SrZn3Ti4O12", "space_group": "Im-3", "property": "band gap", "method": {"name": "HSE06, without phonons or spin–orbit coupling, but for the values that name the coupling", "program": "dft", "known_error": "In our tests on 25 oxides of early transition metals to which it gave 2 to 4 eV, HSE06 missed the measured gap, mostly an edge of absorption, by 0.4 eV on average, and was usually too wide."}, "values": {"band_gap_eV": 3.55, "gap_type": "direct", "valence_top_at": "H", "conduction_bottom_at": "H", "least_direct_gap_eV": 3.55, "band_gap_with_spin_orbit_eV": 3.55}, "structure": {"cell": {"a": 7.469}, "sites": [["Sr", "2a", 0, 0, 0], ["Zn", "6b", 0, 0.5, 0.5], ["Ti", "8c", 0.25, 0.25, 0.25], ["O", "24g", 0, 0.1861, 0.3023]], "relaxed_in": "r²SCAN", "starting_structure": "a calculated one from the Open Quantum Materials Database"}, "ground_state": {"method": "r²SCAN", "program": "dft", "energy_above_hull_meV_per_atom": 50, "band_gap_eV": 2.35, "magnetic_order": "none"}, "notes_on_the_results": {"notes": ["Spin–orbit coupling doesn't change the gap in r²SCAN on this structure, and so is taken not to change HSE06's."]}, "run_times": {"this_property": ["HSE06 single point (20 atoms, 4×4×4 k-mesh): 19 s on 16 vCPUs (AMD EPYC).", "r²SCAN+SOC single point with band energies (20 atoms, 4×4×4 k-mesh, with a search for the band edges over many further k-points): 13 s on 16 vCPUs (AMD EPYC).", "Together these used 8.5 vCPU-minutes.", "Of these, the runs added for a study of the band edges with spin–orbit coupling (methods run: r²SCAN+SOC) used 3.5 vCPU-minutes.", "A calculation may also rest on runs that weren't added for it."]}}